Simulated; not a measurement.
{"material": "amorphous Ga₀.₇Si₀.₃O₁.₆₅ on GaN", "family": "amorphous insulators on GaN and silicon carbide", "design": {"channel": "GaN", "host": "Ga", "guest": "Si", "share": 0.3, "nitrogen": 0}, "what": "band alignment of amorphous Ga₀.₇Si₀.₃O₁.₆₅ on GaN(0001)", "method": "The line-up is the mean of 10 stacks in r²SCAN, and the insulator's edges are the median of 6 vibrating cells in dielectric-dependent PBE0. All were quenched with the learned potential PET-MAD. The channel's edges are HSE06's, with spin–orbit coupling. The code is our DFT code, but for the channel's lattice and spin–orbit shift and the permittivity, which are VASP's. The interfaces are abrupt, with no interlayer. A stack has a gap if r²SCAN gives it over 0.3 eV at its one k-point. The others are averaged in, and the barriers are unsound if they are the majority. The optical permittivity is from r²SCAN in VASP.", "check_against_measurements": {"summary": "Barriers for holes were compared with 18 photoemission values from three groups, mostly of simple oxides on GaN. A change of insulator within one group's values was 0.63 eV off, against 1.03 eV for predicting no change, but among the metal oxides alone it was hardly better than predicting no change. Barriers for electrons failed the same check (1.6 eV off, no better than no change), and oxynitrides, the interface's own dipole and the other properties are unchecked.", "properties": {"barrier for holes": {"bar": "missed, with an error in a change of 0.63 eV, where 0.5 was allowed and predicting no change gives 1.03", "least_change_taken_as_resolved": "0.65 eV"}}, "failed": {"barrier for electrons": "an error in a change of 1.63 eV, against a bar of 0.50 and 1.60 for predicting no change"}}, "known_limit": "Against 12 measured cases on GaN and SiC, ten of this method's conduction edges were within about 0.8 eV, as often high as low. MgO's was about 3 eV too low, and that of an oxide of Al and Ti 1.5 eV too high. So a change in the barrier for electrons between insulators was no better than predicting none.", "caveats": ["By our own rule, a cell is partly crystallised if its cations' strongest Bragg peak is over half a perfect crystal's. Glassy ones have 0.15 to 0.4 of it, and some lie between.", "The hybrid's gaps of these glasses can miss those of real films by about 2 eV either way. Silica's is 9.9 eV against a measured 8.9 (Afanas'ev and Stesmans, 2000), and MgO's barriers on GaN are 2.3 eV for holes and 0.1 for electrons, against a measured 1.2 and 2.8 (Supardan and colleagues, 2019)."], "against_photoemission": "This very pair wasn't compared. In the check's Ga₂O₃ on GaN, the insulator's conduction edge over the channel's valence edge is 0.38 eV below one group's measured value, and the barrier for holes is within 0.1 eV of one group's measured value. This design may miss by another amount.", "percent_of_stacks_with_a_gap": 100.0, "channel_gap_ev": 3.154, "values": {"electron_barrier_ev": 1.5, "hole_barrier_ev": 1.378, "insulator_gap_ev": 6.032, "density_g_cm3": 3.774, "optical_permittivity": 2.767}, "standard_errors_of_sampling": {"electron_barrier_ev": 0.184, "hole_barrier_ev": 0.171, "insulator_gap_ev": 0.14, "density_g_cm3": 0.034, "optical_permittivity": 0.028}, "partly_crystallised_but_counted_with_the_rest": {"stacks": "0 of 10", "cells_of_the_glass": "0 of 6"}, "definitions": "The barrier for holes is the channel's valence edge less the insulator's, and that for electrons is the insulator's conduction edge less the channel's. By our own rule, the glass's valence edge passes over one filled level for every 20 anions, which in oxides usually puts it 0.2 to 0.7 eV under the highest, and with nitrogen can put it further. Its conduction edge passes over up to as many empty levels that are spread over fewer than ten atoms.", "run_times": ["r²SCAN and HSE06 on the channel's crystal in our DFT code (4 atoms): 11 s on 16 vCPUs (Intel Xeon).", "melt, quench and vibrations of the glass with PET-MAD, 6 runs (122 atoms): 1,129 to 1,487 s each on 4 vCPUs (Intel Xeon).", "r²SCAN relaxation of the glass in our DFT code, 6 runs (122 atoms): 143 to 1,063 s each on 16 vCPUs (AMD EPYC, Intel Xeon).", "levels of the glass in our DFT code, once with HSE06 and twice with dielectric-dependent PBE0, 6 runs (122 atoms): 358 to 1,308 s each on 16 vCPUs (AMD EPYC, Intel Xeon).", "melt and quench of the insulator on the channel with PET-MAD, 10 runs (304 atoms): 1,395 to 2,077 s each on 16 vCPUs (AMD EPYC).", "r²SCAN relaxation of the stack in our DFT code, 10 runs (394 atoms): 307 to 1,203 s each on 16 vCPUs (AMD EPYC, Intel Xeon)."]}